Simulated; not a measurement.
{"formula": "Ba3In2P4", "space_group": "C2/c", "property": "electric field gradients and quadrupole couplings", "method": {"name": "r²SCAN+rVV10", "program": "dft", "known_error": "In our tests on 74 crystals, 83 quadrupole couplings of various elements lay typically 10% from the measured ones, and within 25% four times in five, though small ones can be far off."}, "notes": ["The gradients are for atoms at rest. Vzz is the tensor's principal value of largest size. A coupling is the size of eQVzz/h, for the isotope's tabulated quadrupole moment Q (Stone, IAEA, INDC(NDS)-0833, 2021). A site's number counts its element's sites in the structure's order.", "Spin–orbit coupling is left out, which can move the gradients at and beside In. In our tests it moved some heavy elements' by next to nothing, and Bi's in Bi₂Se₃ by over half.", "The remaining notes are on the crystal's structure and ground state.", "The gap in r²SCAN+rVV10 is typically 20 to 30% too narrow, by our tests."], "caution": "Some of these results are doubtful; see the notes after them.", "values": {"sites": {"Ba1": {"Vzz_1e21_V_per_m2": -4.94, "asymmetry": 0.35, "isotope": "137Ba", "quadrupole_coupling_size_MHz": 28.2, "highest_NQR_line_MHz": 14.4}, "Ba2": {"Vzz_1e21_V_per_m2": 5.64, "asymmetry": 0.38, "isotope": "137Ba", "quadrupole_coupling_size_MHz": 32.2, "highest_NQR_line_MHz": 16.5}, "In": {"Vzz_1e21_V_per_m2": 1.98, "asymmetry": 0.67, "Vzz_axis": "at 67° to its shortest bond (to P)", "isotope": "115In", "quadrupole_coupling_size_MHz": 36.9, "highest_NQR_line_MHz": 5.92}, "P1": {"Vzz_1e21_V_per_m2": -5.36, "asymmetry": 0.15}, "P2": {"Vzz_1e21_V_per_m2": 6.03, "asymmetry": 0.93}}}, "structure": {"cell": {"a": 14.012, "b": 10.874, "c": 7.069, "beta": 90.16}, "sites": [["Ba", "4e", 0, 0.0989, 0.25], ["Ba", "8f", 0.1225, 0.3704, 0.5439], ["In", "8f", 0.2037, 0.1224, 0.916], ["P", "8f", 0.1162, 0.3252, 0.027], ["P", "8f", 0.1582, 0.0854, 0.5681]], "relaxed_in": "r²SCAN+rVV10", "starting_structure": "a calculated one from the Materials Project"}, "ground_state": {"method": "r²SCAN+rVV10", "program": "dft", "energy_above_hull_meV_per_atom": 0, "magnetic_order": "none"}, "notes_on_the_results": {"notes": ["By Löwdin's projections, In's p orbital along the axis of Vzz holds 0.60 electrons, and the two across it 0.59 each on average. These counts move charge from anions to cations, so they compare only between sites with like neighbours, and to about 0.03 electron. So small an imbalance says little about the gradient.", "Where the asymmetry is near 1, Vzz's sign and axis say little.", "The remaining notes are on the crystal's structure and ground state.", "Learned potentials relaxed some other structures of this formula and put them higher, and DFT didn't calculate them, so one may still be lower."]}, "run_times": {"this_property": ["r²SCAN+rVV10 single point with electric field gradients (18 atoms, 90 k-points): 10 s on 16 vCPUs (AMD EPYC).", "r²SCAN+rVV10 single point (18 atoms, 90 k-points): 16 s on 16 vCPUs (AMD EPYC).", "Together these used 6.9 vCPU-minutes."]}}